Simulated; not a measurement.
{"formula": "Rb3Ce3PuS8", "space_group": "R-3m", "property": "magnetic ground state among collinear orders", "method": {"name": "r²SCAN+rVV10", "program": "dft", "known_error": "On compounds of Ce, Yb and the actinides in our tests, it told rightly whether a magnet has a net moment or is an antiferromagnet in 29 of 41, and gave moments to 30 of 43 that have no magnetic order."}, "notes": ["The moments are spins alone, and a site's is that within a sphere whose radius is about 0.4 of its atom's shortest bond.", "A label such as S2 counts that element's sites, in the structure's order.", "The polarisation is averaged over about 0.1 eV.", "r²SCAN leaves the 4f electron of trivalent Ce at the Fermi level, which can make an insulator a metal. A partly filled 4f shell has several states in r²SCAN, and a calculation can end in one that is up to 0.1 eV per atom above the lowest.", "A partly filled 5f shell has several states in r²SCAN, and a calculation can end in one that is up to 0.1 eV per atom above the lowest, with another gap and another ranking of the magnetic orders.", "The moments on plutonium are the spins alone, without the orbital moment, which opposes the spin and is usually as large or larger. The real moments on plutonium, and their order, may be quite different, or they may vanish. With five 5f electrons plutonium's real moment is about 1 μB at most, and with six it is zero, so a larger spin here doesn't mean a larger real moment.", "r²SCAN+rVV10 can give a metal moments that are too large, or that the real one lacks, and can choose the wrong order.", "The moment on Ce is the spin alone, without the orbital moment, which opposes the spin and is usually larger."], "caution": "Some of these results are doubtful; see the notes after them.", "values": {"magnetic_order": "ferromagnetic", "kind_of_order_is_decided_in_this_method": false, "net_moment_μB_per_formula_unit": 7.0, "magnetisation_T": 0.18, "site_moments_μB": {"Ce": 0.81, "Pu": 4.48, "S2": -0.05}, "spin_polarisation_at_fermi_level_percent": 100, "whole_band_gap_of_the_insulating_spin_eV": 3.07, "list_of_orders_from_another_structure_or_filling": [{"order": "spins opposed in none of the Ce–Ce pairs at 4.16 Å, all at 8.03 Å and none of the Ce–Pu pairs at 4.16 Å", "energy_meV_per_magnetic_atom": -32}, {"order": "parallel spins", "energy_meV_per_magnetic_atom": 0}, {"order": "Ce opposed to Pu (spins opposed in none of the Ce–Ce pairs at 4.16 Å, none at 8.03 Å and all of the Ce–Pu pairs at 4.16 Å)", "energy_meV_per_magnetic_atom": 0.7}]}, "structure": {"cell": {"a": 8.329, "c": 22.984}, "sites": [["Rb", "9d", 0.5, 0, 0.5], ["Ce", "9e", 0.5, 0, 0], ["Pu", "3a", 0, 0, 0], ["S", "6c", 0, 0, 0.2676], ["S", "18h", 0.1638, 0.8362, 0.0632]], "relaxed_in": "r²SCAN+rVV10", "starting_structure": "a calculated one from the Alexandria database"}, "ground_state": {"method": "r²SCAN+rVV10", "program": "dft", "energy_above_hull_meV_per_atom": 13}, "notes_on_the_results": {"notes": ["By their coarse meshes of k-points, the list's energies can be several meV off.", "The runs in the list of orders had another structure, spin state or filling of the orbitals than the ground state, so their energies don't measure the coupling of its spins.", "The magnetic order is undecided, since the lowest states are too close to rank with confidence. One of them has a net moment of 5.4 μB per formula unit, and the values are for another.", "This is the lowest state found from 13 collinear starts. The list's distances and energies, per Ce or Pu atom, are from rougher runs with fewer k-points, on one structure close to the final one. With the two compared states relaxed and with the full k-points, the best other state (spins opposed in 2/3 of the Ce–Ce pairs at 4.16 Å, 2/3 at 8.03 Å and 1/3 of Ce–Pu at 4.16 Å) lies 2.8 meV per Ce or Pu atom higher.", "Parallel spins gain 30 meV per Ce or Pu atom on leaving the crystal's symmetry, under which the electrons share a degenerate level's orbitals equally. That comes from filling some of those orbitals rather than others, together with the distortion, and mostly from the filling if the atoms hardly move.", "Spin–orbit coupling, which the search of orders leaves out, splits an f shell's levels by itself, so the real crystal may gain nothing by distorting.", "The ground state's Fermi level lies less than 0.1 eV below a gap of about 0.5 eV, with 1 hole between them for every 15 atoms. It is a half-metal, with its gap in the minority spin. r²SCAN puts the filled 5f levels of plutonium too high and the empty ones too low, which can close a gap, and then makes its magnetic order and spin polarisation unreliable.", "Its bands and formation energy have no values with spin–orbit coupling, since the run with it ended with other moments than the run without, which may or may not be the coupling's doing.", "The sizes of their spin moments in μB with the coupling, and in brackets without it, are: Ce 0.79 (0.81), Pu 4.25 (4.48), net 2.11 (7.00) per formula unit."]}}